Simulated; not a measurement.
{"formula": "FeNbF6", "space_group": "P-1", "property": "surface energy and band edges", "of": {"face": "(0 1 -1)", "termination": "F, with 2 F at 1.44 Å beneath it as cut"}, "method": {"name": "r²SCAN+U (U = 2.5 eV on Fe) on a slab, with HSE06 for the band edges that are marked so", "program": "dft", "known_error": "Magnets with a gap are untested, and on ten faces of other crystals ionisation energies were on average 0.8 eV too low in r²SCAN and 0.4 eV off in HSE06, and up to 1.7 and 1.1 too low. No slab in those tests had a U."}, "notes": ["The slab was started in the crystal's magnetic order, and no other was tried at the face.", "The band edges are the crystal's own, and leave out the face's states in the gap.", "The moments are sizes, for each element's outermost atoms, however deep those lie. Each is within a sphere whose radius is about 0.4 of its atom's shortest bond, so a change in that bond at the face changes the value by that alone.", "The cut parts a slightly buckled plane of atoms, and a face that ends in the whole plane can have very different values.", "The cut breaks 6.8 Fe–F (2.10 Å) bonds per nm², for the two new faces together.", "In the slab's middle, the orbitals that have a U started from the crystal's own filling. Near its faces they went on from a thinner slab's, which had started from that too. The free atoms were slightly shaken. The outer ions' other fillings weren't searched, and one may lie lower.", "The slab is bare and stoichiometric. A learned potential (PET-OMat) chose its cut and starting positions, from which r²SCAN+U relaxed it, with its middle held. A reconstruction may have been missed.", "The remaining notes are on the crystal's structure and ground state.", "r²SCAN+U can choose the wrong magnetic order, or give one to a crystal that really has none."], "caution": "Some of these results are doubtful; see the notes after them.", "values": {"surface_energy_J_per_m2": 0.28, "ionisation_energy_eV": 5.16, "electron_affinity_eV": 4.5, "ionisation_energy_hse06_eV": 6.25, "electron_affinity_hse06_eV": 4.09, "gap_at_face_eV": 0.47, "filled_surface_states_above_valence_top_eV": 0.19, "tensile_surface_stress_averaged_over_directions_N_per_m": 0.0, "outer_atoms_move_out_from_slab_middle_A": {"F": -0.03}, "moment_within_spheres_of_topmost_atoms_μB": {"Nb": 0.42, "Fe": 3.4}, "their_moment_within_spheres_in_the_crystal_μB": {"Nb": 0.48, "Fe": 3.45}}, "structure": {"cell": {"a": 5.175, "b": 5.207, "c": 5.78, "alpha": 90.36, "beta": 119.16, "gamma": 118.04}, "sites": [["Fe", "1a", 0, 0, 0], ["Nb", "1g", 0, 0.5, 0.5], ["F", "2i", 0.1159, 0.2617, 0.7498], ["F", "2i", 0.1182, 0.3742, 0.2622], ["F", "2i", 0.5044, 0.1304, 0.2514]], "relaxed_in": "r²SCAN+U (U = 2.5 eV on Fe)", "starting_structure": "a measured one from the Crystallography Open Database", "slab": {"atoms": 40, "thickness_A": 19.4, "surface_cell": {"a": 5.18, "b": 5.69, "gamma": 89.1}}}, "ground_state": {"method": "r²SCAN+U", "program": "dft", "energy_above_hull_meV_per_atom": 2, "magnetic_order": "ferrimagnetic"}, "notes_on_the_results": {"notes": ["In HSE06 the crystal and the slab may have their open shells in different states, so its band edges are less sure.", "The remaining notes are on the crystal's structure and ground state.", "The crystal has moments on Nb, which has no U, and in our tests on such compounds the gap in r²SCAN+U was typically a third of HSE06's."]}, "run_times": {"this_property": ["The learned potential PET-OMat, first guess at the structure, which DFT may not use (8 atoms): 8 s on 4 vCPUs (Intel Xeon).", "The learned potential PET-OMat, screening and relaxations of candidate slabs, 3 runs (at most 96 atoms): from 86 s (1 face) to 6.0 min (13 faces) on 16 vCPUs (Intel Xeon), summing to 9.2 min.", "r²SCAN+U relaxation in a fixed cell, 6 runs (spin-polarised): from 29 s (8 atoms, 270 k-points, 6 steps) to 3.8 min (40 atoms, 20 k-points, cell with vacuum, 6 steps) on 16 vCPUs (AMD EPYC), summing to 12 min.", "r²SCAN+U single point, 8 runs (spin-polarised): from 16 s (8 atoms, 270 k-points) to 2.9 min (40 atoms, 36 k-points, cell with vacuum) on 16 vCPUs (AMD EPYC), summing to 8.6 min.", "r²SCAN+U single point with band energies, 3 runs (spin-polarised): from 12 s (8 atoms, 180 k-points, bands at 1 k-point) to 4.3 min (40 atoms, 36 k-points, bands at 38 k-points, cell with vacuum) on 16 vCPUs (AMD EPYC), summing to 8.0 min.", "r²SCAN+U single point with band energies (8 atoms, 4×4×4 k-mesh, bands at 1 k-point, spin-polarised): 15 s on 4 vCPUs (AMD EPYC).", "HSE06 single point with band energies (8 atoms, 4×4×4 k-mesh, bands at 1 k-point, spin-polarised): 41 s on 16 vCPUs (AMD EPYC).", "HSE06 single point, 2 runs (24 atoms, spin-polarised, cell with vacuum): 26 min (9 k-points) and 60 min (12 k-points) on 16 vCPUs (AMD EPYC).", "r²SCAN+U relaxation in a fixed cell, with its SCF unconverged, 2 runs (24 atoms, 20 k-points, spin-polarised, cell with vacuum): 4.2 to 6.4 min each on 16 vCPUs (AMD EPYC).", "r²SCAN+U relaxation in a fixed cell, with its SCF unconverged (24 atoms, 20 k-points, spin-polarised, cell with vacuum): 90 min on 32 vCPUs (AMD EPYC).", "Together these used 84 vCPU-hours.", "These runs were for 3 cuts of its faces together."]}}